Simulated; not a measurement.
{"formula": "C6O10N10F2", "space_group": "P2_1/c", "property": "vacancy", "of": {"defect": "C vacancy", "charge": 0}, "method": {"name": "r²SCAN+rVV10 supercell, relaxed in a fixed cell", "program": "dft", "known_error": "In 25 pure metals the vacancy's energy was 0.3 eV from the measured one on average and up to 1.1 eV off, and five vacancies other than O's in compounds with a gap were 0.2 to 1.1 eV too low; no alloy or metallic compound was checked, and of magnetic compounds only two oxides, whose O vacancies were 0.3 and 0.9 eV too high."}, "notes": ["Only the neutral defect was calculated, though in a crystal with a gap a charged one may cost less.", "An element's sites are numbered in the order in which the structure lists them.", "The remaining notes are on the crystal's structure and ground state.", "In a crystal of molecules, the gap in r²SCAN+rVV10 was typically 35 to 45% narrower than by G₀W₀ in our tests."], "values": {"formation_energy_with_its_atom_put_in_its_element_eV": null, "element_as": null, "change_of_net_moment_muB": null}, "structure": {"cell": {"a": 7.104, "b": 7.616, "c": 14.172, "beta": 118.42}, "sites": [["C", "4e", 0.199, 0.138, 0.0081], ["C", "4e", 0.2331, 0.2422, 0.6909], ["C", "4e", 0.2761, 0.2463, 0.5982], ["O", "4e", 0.0645, 0.7097, 0.7813], ["O", "4e", 0.0717, 0.5761, 0.919], ["O", "4e", 0.3355, 0.539, 0.2691], ["O", "4e", 0.4336, 0.1915, 0.5065], ["O", "4e", 0.4394, 0.6762, 0.6585], ["N", "4e", 0.0072, 0.1691, 0.6599], ["N", "4e", 0.0491, 0.0045, 0.973], ["N", "4e", 0.3004, 0.1747, 0.9537], ["N", "4e", 0.3933, 0.1119, 0.7767], ["N", "4e", 0.419, 0.143, 0.5955], ["F", "4e", 0.2565, 0.1048, 0.2386]], "relaxed_in": "r²SCAN+rVV10", "starting_structure": "a measured one from the Crystallography Open Database"}, "ground_state": {"method": "r²SCAN+rVV10", "program": "dft", "energy_above_hull_meV_per_atom": 909, "magnetic_order": "none"}, "notes_on_the_results": {"notes": ["Its energy isn't settled. Of the 78 atoms over 5.0 Å away, it moves 1 by more than the 0.5 Å that is allowed. The largest such move is O's 0.62 Å, so the supercell may be too small for it, or the crystal unstable. In a supercell of 112 atoms that repeats every 10.4 Å, the calculation gave 0.20 eV for the vacancy on C2, against graphite (space group P6_3/mmc). A lone vacancy's energy in this crystal may be very different, so nothing here counts as a value. A learned potential (PET-OMat) finds the crystal itself ready to distort, which may be its own error, so DFT started from the undistorted crystal. Other minima weren't looked for, and one may be lower."]}, "run_times": {"this_property": ["The learned potential PET-OMat, relaxations of a supercell with a vacancy (111 atoms, 3 defect positions): 2.4 min on 16 vCPUs (Intel Xeon).", "r²SCAN+rVV10 relaxation in a fixed cell, 4 runs (4 k-points): from 48 s (112 atoms, 9 steps) to 3.7 min (111 atoms, 41 steps) on 16 vCPUs (AMD EPYC), summing to 8.2 min.", "r²SCAN+rVV10 single point, 9 runs: from 9 s (56 atoms, 8 k-points) to 55 s (111 atoms, 18 k-points) on 16 vCPUs, summing to 4.8 min.", "Together these used 4.1 vCPU-hours.", "Its runs, timed or not, include those on the perfect crystal, but not any shared ones behind its element's energy."]}}